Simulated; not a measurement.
{"formula": "IrP3O9", "space_group": "Cc", "property": "effective masses", "method": {"name": "r²SCAN without spin–orbit coupling or phonons, as the bare bands' conductivity masses, averaged over each edge's carriers at 300 K", "program": "The DFT code and BoltzTraP2 26.3.1"}, "notes": ["A carrier's mass is the harmonic mean over directions.", "The distance to the next band is the least at one k-point, among the states within 0.1 eV of the edge.", "A density-of-states mass gives the effective density of states at 300 K, and can lie under the conductivity mass where a band isn't parabolic.", "Spin–orbit coupling on its heavy atoms can change the masses markedly.", "Values are capped at 50 mₑ. A heavier mass is only rough, and the interpolation's noise can make it far too light.", "Coordinates of k are in the reciprocal axes of the conventional cell.", "The remaining notes are on the crystal's structure and ground state.", "A real form can lie above another if it is made at high pressure or temperature. DFT can also misrank two forms, as r²SCAN puts rutile above anatase, and hcp Co above bcc.", "In our tests on compounds of Rh, Ir, Pd, Pt or Au with oxygen or a halogen, the gap in r²SCAN was typically 30 to 50% narrower than HSE06's, which may itself be too wide.", "With spin–orbit coupling a gap in r²SCAN is usually too narrow, so it needn't be nearer the real one than the gap without."], "caution": "Some of these results are doubtful; see the notes after them.", "structure": {"cell": {"a": 13.118, "b": 19.257, "c": 9.378, "beta": 127.23}, "sites": [["Ir", "4a", 0, 0.0798, 0], ["Ir", "4a", 0.0027, 0.4114, 0.0041], ["Ir", "4a", 0.4793, 0.2561, 0.9684], ["P", "4a", 0.1243, 0.1961, 0.3012], ["P", "4a", 0.1276, 0.1356, 0.8074], ["P", "4a", 0.1447, 0.4746, 0.8384], ["P", "4a", 0.2237, 0.355, 0.7112], ["P", "4a", 0.2506, 0.3131, 0.2552], ["P", "4a", 0.2657, 0.0193, 0.7734], ["P", "4a", 0.3483, 0.1378, 0.6562], ["P", "4a", 0.3518, 0.1965, 0.1561], ["P", "4a", 0.3669, 0.4679, 0.6846], ["O", "4a", 0.0071, 0.2078, 0.2904], ["O", "4a", 0.0198, 0.1123, 0.8094], ["O", "4a", 0.0409, 0.4688, 0.8589], ["O", "4a", 0.0926, 0.1662, 0.6373], ["O", "4a", 0.0984, 0.1675, 0.1338], ["O", "4a", 0.1279, 0.3101, 0.5573], ["O", "4a", 0.1362, 0.3359, 0.0741], ["O", "4a", 0.1359, 0.4659, 0.2299], ["O", "4a", 0.1513, 0.4036, 0.7593], ["O", "4a", 0.1588, 0.0185, 0.1129], ["O", "4a", 0.2102, 0.2634, 0.3509], ["O", "4a", 0.2169, 0.145, 0.4622], ["O", "4a", 0.2214, 0.0731, 0.8543], ["O", "4a", 0.2175, 0.189, 0.9654], ["O", "4a", 0.2712, 0.4047, 0.6256], ["O", "4a", 0.2809, 0.4769, 0.0297], ["O", "4a", 0.3322, 0.0625, 0.7061], ["O", "4a", 0.3349, 0.2673, 0.2244], ["O", "4a", 0.333, 0.3238, 0.8841], ["O", "4a", 0.3361, 0.3656, 0.3932], ["O", "4a", 0.3518, 0.1876, 0.7809], ["O", "4a", 0.366, 0.1384, 0.272], ["O", "4a", 0.3678, 0.0184, 0.4405], ["O", "4a", 0.3987, 0.4937, 0.8577], ["O", "4a", 0.4592, 0.1411, 0.6497], ["O", "4a", 0.4586, 0.2079, 0.1436], ["O", "4a", 0.4804, 0.4495, 0.6909]], "relaxed_in": "r²SCAN", "starting_structure": "a calculated one from the Materials Project"}, "values": {"electron_mass_mₑ": 14, "electron_masses_by_direction_mₑ": {"along b": 10, "at 13° from the normal to the bc plane": 15, "at 13° from c": 20}, "electron_density_of_states_mass_mₑ": 6.4, "effective_density_of_conduction_states_at_300_K_per_cm3": 4.1e+20, "conduction_bottom_at": "zone-boundary point k = (0, 1, 0)", "distance_to_the_next_conduction_band_eV": 0.0, "hole_mass_mₑ": 9.6, "hole_masses_by_direction_mₑ": {"at 9° from the normal to the bc plane": 4.0, "at 9° from c": 21, "along b": "over 50"}, "hole_density_of_states_mass_mₑ": 9.0, "effective_density_of_valence_states_at_300_K_per_cm3": 6.8e+20, "valence_top_at": "zone-boundary point k = (0, 1, 0)", "distance_to_the_next_valence_band_eV": 0.0}, "ground_state": {"method": "r²SCAN", "program": "dft", "energy_above_hull_meV_per_atom": 7, "magnetic_order": "none"}, "notes_on_the_results": {"notes": ["Holes, whose edge lies at the zone-boundary point k = (0, 1, 0): 4.03 mₑ at 9° from the normal to the bc plane, 20.8 at 9° from c and 65 along b, with a harmonic mean of 9.63. Their density-of-states mass, with all bands and valleys, is 9.04 mₑ. At the edge's own wavevector, the next band lies 0.06 eV lower. Among the states within 0.1 eV of the edge, that vertical distance falls to zero.", "The remaining notes are on the crystal's structure and ground state.", "The crystal lies 7 meV per atom above another structure of this formula, one from the Materials Project in space group P-1.", "The ground state's band edges weren't searched for again with spin–orbit coupling, so its gap with that may be too wide."], "on_the_method": {"known_error": "We have no test on bands as narrow as its electrons' and holes', whose masses depend strongly on the functional, and whose real carriers often hop as small polarons."}}, "run_times": {"this_property": ["r²SCAN single point with band energies, 5 runs (78 atoms, 12 k-points): from 43 s (bands at 22 k-points) to 8.6 min (bands at 320 k-points) on 16 vCPUs, summing to 23 min.", "BoltzTraP2, band interpolation and Boltzmann transport (78 atoms, 29 bands, 164 irreducible k-points): 8 s on 4 vCPUs (AMD EPYC).", "Together these used 6.2 vCPU-hours."]}}